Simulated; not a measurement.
{"series": "Ions by the loss of Cl from MoClₙ, in the gas", "what_changes": "the number of Cl ligands, n", "about": "These values are gathered from the members' own records, and the series may have further members that aren't given here. A pair of members is compared in the methods that have both. The methods disagree on it if two put it in opposite orders, each by more than any stated margin, and it's otherwise too close to tell if one is within that margin. Signs are counted likewise. A percentage is null where the mean size is within the margin. Agreement between methods doesn't show that they're right.", "quantities": [{"quantity": "the threshold at 0 K of dissociative attachment, with the electron on what is lost, in eV", "methods_and_checks": ["A threshold is the least energy that an electron has to bring for the parts at rest, with no barrier or resonance calculated, and a negative one means that the step gives out energy. Single points in PySCF, in a triple-zeta basis with diffuse functions (quadruple zeta for CCSD(T)), on ωB97X-D3(BJ) structures, with a shared spin–orbit shift and, unless the value is vertical, zero-point energy. A member may never have been made. Each ion has the lowest form that any start reached. Other isomers weren't searched for, and may lie lower. Thresholds of attachment aren't checked against measurements."], "members": [{"member": "e⁻ + MoCl → Mo + Cl⁻", "ωB97M-V": 0.26, "PBE0-D3(BJ)": 0.23, "r²SCAN-D4": 0.2, "B2GP-PLYP-D3(BJ)": 0.33, "CCSD(T)": 0.2}, {"member": "e⁻ + MoCl2 → MoCl + Cl⁻", "ωB97M-V": 0.35, "PBE0-D3(BJ)": 0.38, "r²SCAN-D4": 0.39, "B2GP-PLYP-D3(BJ)": 0.44, "CCSD(T)": 0.39}, {"member": "e⁻ + MoCl3 → MoCl2 + Cl⁻", "ωB97M-V": 0.35, "PBE0-D3(BJ)": 0.43, "r²SCAN-D4": 0.47, "B2GP-PLYP-D3(BJ)": 0.48, "CCSD(T)": 0.41}, {"member": "e⁻ + MoCl4 → MoCl3 + Cl⁻", "ωB97M-V": -0.28, "PBE0-D3(BJ)": -0.1, "r²SCAN-D4": 0.08, "B2GP-PLYP-D3(BJ)": -0.02, "CCSD(T)": -0.19}, {"member": "e⁻ + MoCl5 → MoCl4 + Cl⁻", "ωB97M-V": -1.91, "PBE0-D3(BJ)": -1.67, "r²SCAN-D4": -1.49, "B2GP-PLYP-D3(BJ)": -1.49, "CCSD(T)": -1.67}, {"member": "e⁻ + MoCl6 → MoCl5 + Cl⁻", "note": "ωB97M-V is 0.41 eV from CCSD(T) for this value, so the main value is unsure. CCSD(T) is unsure, since its triples move it by 0.75 eV for this value.", "ωB97M-V": -2.66, "PBE0-D3(BJ)": -2.21, "r²SCAN-D4": -1.87, "B2GP-PLYP-D3(BJ)": -1.9, "CCSD(T)": -2.25}], "agreement": {"margin": 0.05, "all methods": {"on_each_member's_sign": {"agree": 5, "disagree": 1}, "on_each_pair's_order": {"agree": 14, "disagree": 0, "too_close_to_tell": 1}}, "PBE0-D3(BJ) against ωB97M-V": {"on_each_member's_sign": {"agree": 6, "disagree": 0}, "on_each_pair's_order": {"agree": 14, "disagree": 0, "too_close_to_tell": 1}, "mean_difference": 0.158, "mean_absolute_difference_as_percent_of_the_mean_size": 17.4, "mean_absolute_difference_in_changes_between_members_as_percent_of_their_mean_size": 14.0}, "r²SCAN-D4 against ωB97M-V": {"on_each_member's_sign": {"agree": 5, "disagree": 1}, "on_each_pair's_order": {"agree": 14, "disagree": 0, "too_close_to_tell": 1}, "mean_difference": 0.278, "mean_absolute_difference_as_percent_of_the_mean_size": 30.8, "mean_absolute_difference_in_changes_between_members_as_percent_of_their_mean_size": 25.2}, "B2GP-PLYP-D3(BJ) against ωB97M-V": {"on_each_member's_sign": {"agree": 5, "disagree": 0, "too_close_to_tell": 1}, "on_each_pair's_order": {"agree": 14, "disagree": 0, "too_close_to_tell": 1}, "mean_difference": 0.288, "mean_absolute_difference_as_percent_of_the_mean_size": 29.8, "mean_absolute_difference_in_changes_between_members_as_percent_of_their_mean_size": 20.4}, "CCSD(T) against ωB97M-V": {"on_each_member's_sign": {"agree": 6, "disagree": 0}, "on_each_pair's_order": {"agree": 14, "disagree": 0, "too_close_to_tell": 1}, "mean_difference": 0.13, "mean_absolute_difference_as_percent_of_the_mean_size": 15.5, "mean_absolute_difference_in_changes_between_members_as_percent_of_their_mean_size": 13.3}}}, {"quantity": "the threshold at 0 K of dissociative ionisation, in eV", "methods_and_checks": ["A threshold is the least energy that an electron has to bring for the parts at rest, with no barrier or resonance calculated, and a negative one means that the step gives out energy. Single points in PySCF, in a triple-zeta basis with diffuse functions (quadruple zeta for CCSD(T)), on ωB97X-D3(BJ) structures, with a shared spin–orbit shift and, unless the value is vertical, zero-point energy. A member may never have been made. Each ion has the lowest form that any start reached. Other isomers weren't searched for, and may lie lower. The check that follows covers only the members that are marked as within it. On 16 measured thresholds of dissociative ionisation (of halomethanes, three hydrides and three carbonyls), ωB97M-V is off by a mean of 0.25 eV (2.1%), which passes the limit of 3% that was set beforehand, as do its trends."], "members": [{"member": "e⁻ + MoCl → Mo⁺ + Cl + 2 e⁻", "ωB97M-V": 10.76, "PBE0-D3(BJ)": 10.94, "r²SCAN-D4": 11.25, "B2GP-PLYP-D3(BJ)": 10.81, "CCSD(T)": 10.81}, {"member": "e⁻ + MoCl2 → MoCl⁺ + Cl + 2 e⁻", "ωB97M-V": 11.93, "PBE0-D3(BJ)": 12.03, "r²SCAN-D4": 12.27, "B2GP-PLYP-D3(BJ)": 11.99, "CCSD(T)": 12.06}, {"member": "e⁻ + MoCl3 → MoCl2⁺ + Cl + 2 e⁻", "ωB97M-V": 12.62, "PBE0-D3(BJ)": 12.59, "r²SCAN-D4": 12.57, "B2GP-PLYP-D3(BJ)": 12.55, "CCSD(T)": 12.55}, {"member": "e⁻ + MoCl4 → MoCl3⁺ + Cl + 2 e⁻", "ωB97M-V": 12.41, "PBE0-D3(BJ)": 12.4, "r²SCAN-D4": 12.43, "B2GP-PLYP-D3(BJ)": 12.34, "CCSD(T)": 12.32}, {"member": "e⁻ + MoCl5 → MoCl4⁺ + Cl + 2 e⁻", "ωB97M-V": 10.65, "PBE0-D3(BJ)": 10.66, "r²SCAN-D4": 10.69, "B2GP-PLYP-D3(BJ)": 10.62, "CCSD(T)": 10.65}, {"member": "e⁻ + MoCl6 → MoCl5⁺ + Cl + 2 e⁻", "ωB97M-V": 10.39, "PBE0-D3(BJ)": 10.48, "r²SCAN-D4": 10.59, "B2GP-PLYP-D3(BJ)": 10.48, "CCSD(T)": 10.44}], "agreement": {"margin": 0.05, "all methods": {"on_each_member's_sign": {"agree": 6, "disagree": 0}, "on_each_pair's_order": {"agree": 15, "disagree": 0}}, "PBE0-D3(BJ) against ωB97M-V": {"on_each_member's_sign": {"agree": 6, "disagree": 0}, "on_each_pair's_order": {"agree": 15, "disagree": 0}, "mean_difference": 0.0567, "mean_absolute_difference_as_percent_of_the_mean_size": 0.6, "mean_absolute_difference_in_changes_between_members_as_percent_of_their_mean_size": 8.3}, "r²SCAN-D4 against ωB97M-V": {"on_each_member's_sign": {"agree": 6, "disagree": 0}, "on_each_pair's_order": {"agree": 15, "disagree": 0}, "mean_difference": 0.173, "mean_absolute_difference_as_percent_of_the_mean_size": 1.7, "mean_absolute_difference_in_changes_between_members_as_percent_of_their_mean_size": 21.7}, "B2GP-PLYP-D3(BJ) against ωB97M-V": {"on_each_member's_sign": {"agree": 6, "disagree": 0}, "on_each_pair's_order": {"agree": 15, "disagree": 0}, "mean_difference": 0.005, "mean_absolute_difference_as_percent_of_the_mean_size": 0.5, "mean_absolute_difference_in_changes_between_members_as_percent_of_their_mean_size": 7.2}, "CCSD(T) against ωB97M-V": {"on_each_member's_sign": {"agree": 6, "disagree": 0}, "on_each_pair's_order": {"agree": 15, "disagree": 0}, "mean_difference": 0.0117, "mean_absolute_difference_as_percent_of_the_mean_size": 0.6, "mean_absolute_difference_in_changes_between_members_as_percent_of_their_mean_size": 8.6}}}, {"quantity": "the threshold at 0 K of dissociative attachment, with the electron on what remains, in eV", "methods_and_checks": ["A threshold is the least energy that an electron has to bring for the parts at rest, with no barrier or resonance calculated, and a negative one means that the step gives out energy. Single points in PySCF, in a triple-zeta basis with diffuse functions (quadruple zeta for CCSD(T)), on ωB97X-D3(BJ) structures, with a shared spin–orbit shift and, unless the value is vertical, zero-point energy. A member may never have been made. Each ion has the lowest form that any start reached. Other isomers weren't searched for, and may lie lower. Thresholds of attachment aren't checked against measurements."], "members": [{"member": "e⁻ + MoCl → Mo⁻ + Cl", "ωB97M-V": 3.23, "PBE0-D3(BJ)": 3.4, "r²SCAN-D4": 3.44, "B2GP-PLYP-D3(BJ)": 3.27, "CCSD(T)": 3.02}, {"member": "e⁻ + MoCl2 → MoCl⁻ + Cl", "note": "The quintet of MoCl⁻ lies too close to its septet to be sure of its spin.", "ωB97M-V": 2.82, "PBE0-D3(BJ)": 2.76, "r²SCAN-D4": 2.79, "B2GP-PLYP-D3(BJ)": 2.88, "CCSD(T)": 2.69}, {"member": "e⁻ + MoCl3 → MoCl2⁻ + Cl", "ωB97M-V": 1.58, "PBE0-D3(BJ)": 1.57, "r²SCAN-D4": 1.71, "B2GP-PLYP-D3(BJ)": 1.63, "CCSD(T)": 1.48}, {"member": "e⁻ + MoCl4 → MoCl3⁻ + Cl", "ωB97M-V": 0.78, "PBE0-D3(BJ)": 1.03, "r²SCAN-D4": 1.35, "B2GP-PLYP-D3(BJ)": 1.09, "CCSD(T)": 0.85}, {"member": "e⁻ + MoCl5 → MoCl4⁻ + Cl", "note": "CCSD(T) is unsure, since its triples move it by 0.87 eV for this value.", "ωB97M-V": -1.24, "PBE0-D3(BJ)": -0.84, "r²SCAN-D4": -0.43, "B2GP-PLYP-D3(BJ)": -0.65, "CCSD(T)": -0.98}, {"member": "e⁻ + MoCl6 → MoCl5⁻ + Cl", "note": "ωB97M-V is 0.55 eV from CCSD(T) for this value, so the main value is unsure. CCSD(T) is unsure, since its triples move it by 1.30 eV for this value.", "ωB97M-V": -3.47, "PBE0-D3(BJ)": -2.79, "r²SCAN-D4": -2.18, "B2GP-PLYP-D3(BJ)": -2.38, "CCSD(T)": -2.92}], "agreement": {"margin": 0.05, "all methods": {"on_each_member's_sign": {"agree": 6, "disagree": 0}, "on_each_pair's_order": {"agree": 15, "disagree": 0}}, "PBE0-D3(BJ) against ωB97M-V": {"on_each_member's_sign": {"agree": 6, "disagree": 0}, "on_each_pair's_order": {"agree": 15, "disagree": 0}, "mean_difference": 0.238, "mean_absolute_difference_as_percent_of_the_mean_size": 12.0, "mean_absolute_difference_in_changes_between_members_as_percent_of_their_mean_size": 10.8}, "r²SCAN-D4 against ωB97M-V": {"on_each_member's_sign": {"agree": 6, "disagree": 0}, "on_each_pair's_order": {"agree": 15, "disagree": 0}, "mean_difference": 0.497, "mean_absolute_difference_as_percent_of_the_mean_size": 23.2, "mean_absolute_difference_in_changes_between_members_as_percent_of_their_mean_size": 19.4}, "B2GP-PLYP-D3(BJ) against ωB97M-V": {"on_each_member's_sign": {"agree": 6, "disagree": 0}, "on_each_pair's_order": {"agree": 15, "disagree": 0}, "mean_difference": 0.357, "mean_absolute_difference_as_percent_of_the_mean_size": 16.3, "mean_absolute_difference_in_changes_between_members_as_percent_of_their_mean_size": 15.3}, "CCSD(T) against ωB97M-V": {"on_each_member's_sign": {"agree": 6, "disagree": 0}, "on_each_pair's_order": {"agree": 15, "disagree": 0}, "mean_difference": 0.0733, "mean_absolute_difference_as_percent_of_the_mean_size": 10.1, "mean_absolute_difference_in_changes_between_members_as_percent_of_their_mean_size": 11.1}}}]}